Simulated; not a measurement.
{"formula": "LaNiRhSnAs", "space_group": "P4/nmm", "property": "electric field gradients and quadrupole couplings", "method": {"name": "r²SCAN", "program": "our DFT code", "known_error": "In our tests on 74 crystals, 83 quadrupole couplings of various elements lay typically 10% from the measured ones, and within 25% four times in five, though small ones can be far off."}, "notes": ["The gradients are for atoms at rest. Vzz is the tensor's principal value of largest size. A coupling is the size of eQVzz/h, for the isotope's tabulated quadrupole moment Q (Stone, IAEA, INDC(NDS)-0833, 2021).", "Spin–orbit coupling is left out, which can move the gradients at and beside Sn. In our tests it moved some heavy elements' by next to nothing, and Bi's in Bi₂Se₃ by over half.", "The gradient at Ni is less sure than the known error says. In our repeats of gradients over 0.3 × 10²¹ V/m² that passed our other checks, our DFT code's and VASP's sizes differed by over a quarter at 17 of 48 sites of Ni and 12 of 44 of Ir, against 4% of all others."], "caution": "Some of these results are doubtful; see the notes after them.", "values": {"sites": {"La": {"Vzz_1e21_V_per_m2": 6.42, "asymmetry": 0.0, "isotope": "139La", "quadrupole_coupling_size_MHz": 32.0, "highest_NQR_line_MHz": 6.85}, "Ni": {"Vzz_1e21_V_per_m2": 1.12, "asymmetry": 0.0, "isotope": "61Ni", "quadrupole_coupling_size_MHz": 4.37, "highest_NQR_line_MHz": 2.18}, "Rh": {"Vzz_1e21_V_per_m2": -2.35, "asymmetry": 0.0}, "Sn": {"Vzz_1e21_V_per_m2": -10.2, "asymmetry": 0.0}, "As": {"Vzz_1e21_V_per_m2": 0.81, "asymmetry": 0.0, "Vzz_axis": "along c (towards a neighbouring Rh)", "isotope": "75As", "quadrupole_coupling_size_MHz": 6.13, "highest_NQR_line_MHz": 3.06}}}, "structure": {"origin_choice": 2, "cell": {"a": 4.321, "c": 10.359}, "sites": [["La", "2c", 0.25, 0.25, 0.222], ["Ni", "2a", 0.75, 0.25, 0], ["Rh", "2c", 0.25, 0.25, 0.6507], ["Sn", "2b", 0.75, 0.25, 0.5], ["As", "2c", 0.25, 0.25, 0.8869]], "relaxed_in": "r²SCAN", "starting_structure": "a calculated one from the Open Quantum Materials Database"}, "ground_state": {"method": "r²SCAN", "program": "our DFT code", "energy_above_hull_meV_per_atom": 63, "magnetic_order": "none"}, "notes_on_the_results": {"notes": ["By Löwdin's projections, As's p orbital along the axis of Vzz holds 1.24 electrons, and the two across it 1.29 each on average. These counts move charge from anions to cations, so they compare only between sites with like neighbours, and to about 0.03 electron. In our tests an imbalance of under 0.2 electron followed the gradient poorly.", "At La, Ni, Rh and Sn, a coarser mesh of k-points may change the gradient by up to a quarter, or by 0.04 × 10²¹ V/m² where it is small."]}, "run_times": {"this_property": ["Our DFT code, r²SCAN single point with electric field gradients (10 atoms, 2,000 k-points): 27 s on 16 vCPUs (AMD EPYC).", "Our DFT code, r²SCAN single point with electric field gradients (10 atoms, 968 k-points): 51 s on 4 vCPUs (AMD EPYC).", "Our DFT code, r²SCAN single point (10 atoms, 432 k-points): 35 s on 4 vCPUs (AMD EPYC).", "Together these used 13 vCPU-minutes."]}}